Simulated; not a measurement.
{"formula": "YAtBr2", "space_group": "C2/m", "property": "refractive index and optical absorption", "method": {"name": "r²SCAN+rVV10 by independent particles, moved to HSE06's gap, without excitons, local fields, phonons or spin–orbit coupling", "program": "dft", "known_error": "In our tests on 54 crystals with direct gaps over 1.2 eV, it missed the refractive index measured below the gap by 3% on average, while Abbe numbers were about a quarter too high, and absorption near the edge was often only half the measured."}, "notes": ["Local fields would lower the index and the absorption most for light polarised perpendicular to its layers. In our tests on four layered semiconductors, that index less the one within the layers was 0.2 to 0.6 too high, so a large birefringence may be half the real one, and a small one many times too small or of the wrong sign. If p, d or f levels of At form a band edge, spin–orbit coupling mixes them, which can brighten a weak or forbidden transition, though not one that parity forbids, and can shrink the spread between polarisations.", "The onsets rest on HSE06's gap, which is too narrow in such halides, and leave out excitons, which lower a real edge and so take back part of that error. In our tests on five, that gap lay from 1.5 eV under the measured edge of absorption to 0.3 above it.", "Coordinates of k are in the reciprocal axes of the conventional cell.", "The remaining notes are on the crystal's structure and ground state.", "Nearly all the compounds of At from which the hull is built are copies of like elements' compounds, so a missing competing phase is likelier than usual.", "Spin–orbit coupling, left out unless a result names it, is strong in At. In our r²SCAN tests it raised four astatides' formation energies by 0.2 eV per At atom, lowered KAtF₄'s by as much, and narrowed the astatides' gaps by up to 0.9 eV.", "The gap of a halide in r²SCAN+rVV10 is typically 25 to 35% too narrow, by our tests.", "With spin–orbit coupling a gap in r²SCAN+rVV10 is usually too narrow, so it needn't be nearer the real one than the gap without."], "caution": "Some of these results are doubtful; see the notes after them.", "structure": {"cell": {"a": 7.04, "b": 13.097, "c": 6.859, "beta": 103.57}, "sites": [["Y", "4g", 0, 0.1683, 0], ["At", "4i", 0.2311, 0, 0.2778], ["Br", "8j", 0.2702, 0.1828, 0.7612]], "relaxed_in": "r²SCAN+rVV10", "starting_structure": "a guess, made by putting other elements into another crystal's structure, with its cell estimated from like compounds, by learned potentials and a fit to DFT's volumes"}, "values": {"refractive_index_at_long_wavelengths": 2.0, "electronic_permittivity": 3.98, "refractive_index_at_589_nm": 2.07, "refractive_index_at_589_nm_by_polarisation": {"at 37° from c": 1.99, "at 51° from a": 2.1, "along b": 2.11}, "birefringence_at_long_wavelengths": 0.097, "birefringence_at_589_nm": 0.121, "abbe_number": 18, "onset_of_direct_absorption_at_1_per_μm_eV": 4.13, "onset_above_band_gap_eV": 0.32, "onset_of_direct_absorption_at_10_per_μm_eV": 4.2, "direct_absorption_at_589_nm_per_μm": 0, "efficiency_of_an_ideal_solar_cell_0.5_μm_thick_by_direct_absorption_percent": 0.0}, "ground_state": {"method": "r²SCAN+rVV10", "program": "dft", "energy_above_hull_meV_per_atom": 5, "magnetic_order": "none"}, "notes_on_the_results": {"notes": ["Every transition is moved up by 0.60 eV, which makes the least direct gap 4.02 eV, as in HSE06. The band gap in HSE06 is 3.80 eV, and without phonons nothing is absorbed between the two.", "The transition across r²SCAN+rVV10's least direct gap, at a point near k = (0.13, 1, −0.14), is weak: its Kane energy 2|p|²/m is 0.05 eV, as a mean over polarisations. The first transition at that point whose mean Kane energy is 1 eV or more lies 0.23 eV higher.", "Some polarisation reaches 1 per μm at 4.07 eV, and at 4.17 eV all of them do, a spread of 0.11 eV. The first polarisation lies at 38° from a and the last at 33° from a, 72° apart.", "Up to 11 eV, the mean ε₂, smoothed by 0.1 eV, has peaks of 3.7 at 5.1 eV, 5.6 at 6.5 eV, 4.8 at 7.9 eV and 4.5 at 9.1 eV.", "Spin–orbit coupling, which is left out, narrows the least direct gap by 0.63 eV, and may move the onsets by as much. A solar cell's efficiency could be far from this one."]}, "run_times": {"this_property": ["HSE06 single point with band energies (8 atoms, 3×3×3 k-mesh, bands at 8 k-points): 22 s on 16 vCPUs (Intel Xeon).", "r²SCAN+rVV10 single point with independent-particle optics, 2 runs (8 atoms, 60 k-points): 56 s (1 k-point for the optics, 31 empty bands) and 8.4 min (62 empty bands, k·p interpolation between the k-points) on 4 vCPUs (Intel Xeon).", "Together these used 43 vCPU-minutes."]}}